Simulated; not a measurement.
{"formula": "TiO2", "space_group": "P4_2/mnm", "property": "point defect", "of": {"defect": "Pd on Ti's site"}, "method": {"name": "r²SCAN supercell at one k-point, searched from several starting structures in PBEsol, corrected for its size, and set against HSE06's band edges, with the energies of the states that are stable or nearly so from a larger supercell of 192 atoms", "program": "VASP 6.6.1, with our DFT code for the band edges and the permittivity, and pydefect 0.10.1 for the correction", "known_error": "Twenty-nine levels of Ti to Cu, nearly all in tetrahedral semiconductors, were 0.2 eV from measured ones on average, but both in gaps of over 3.5 eV were 0.8 too high; formation energies were 0.5 eV off for Schottky and Frenkel pairs, nearly all in halides, and a like calculation of neutral oxygen vacancies was 0.8 eV off; those tests had no larger supercell and no 4d or 5d guest."}, "notes": ["Charges from 0 to −4 were calculated, in a supercell of 78 atoms whose images lie 9.7 Å apart. There, at one mean-value k-point, away from Γ, VASP relaxed 21 defect structures with PBEsol, and then, with r²SCAN, the best at each charge that the defect held. A relaxation stops, often at its first step in the second functional, once it is predicted to gain under 4 meV more in the first or 8 meV in the second, and that gain is counted. One that runs out of steps may have up to 50 meV left. The size correction (after Kumagai and Oba) uses a static permittivity of over 200.", "The remaining notes are on the crystal's structure and ground state.", "A real form can lie above another if it is made at high pressure or temperature. DFT can also misrank two forms, as r²SCAN puts rutile above anatase, and hcp Co above bcc.", "The gap in r²SCAN is typically 20 to 30% too narrow, by our tests."], "caution": "Some of these results are doubtful; see the notes after them.", "structure": {"cell": {"a": 4.597, "c": 2.954}, "sites": [["Ti", "2a", 0, 0, 0], ["O", "4f", 0.3046, 0.3046, 0]], "relaxed_in": "r²SCAN", "starting_structure": "a measured one from the Crystallography Open Database"}, "values": {"host_band_gap_eV": 3.38, "stable_charges": [0, -1, -2, -3, -4], "further_charges_may_be_stable": true, "transition_levels": [{"charges": "0/-1", "above_valence_band_eV": 2.0, "below_conduction_band_eV": 1.38}, {"charges": "-1/-2", "above_valence_band_eV": 2.19, "below_conduction_band_eV": 1.19}, {"charges": "-2/-3", "above_valence_band_eV": 2.84, "below_conduction_band_eV": 0.54}, {"charges": "-3/-4", "above_valence_band_eV": 3.05, "below_conduction_band_eV": 0.33}], "formation_energy_with_fermi_level_at_valence_band_top_eV": {"0": 1.02, "-1": 3.02, "-2": 5.21, "-3": 8.06, "-4": 11.11}, "formation_energy_with_fermi_level_in_mid_gap_eV": 1.02, "growth_for_these_energies": {"favours_the_defect": "most", "chemical_potentials_from_elements_at_0_K_eV": {"Pd": -0.07, "Ti": -7.74}, "in_equilibrium_with": ["O₂ gas at 1000 K and 1 bar", "solid PdO from the Materials Project"]}, "unpaired_electrons": {"0": 0, "-1": 1, "-2": 2, "-3": 1, "-4": 0}, "capture_of_a_carrier": {"charge_before": -1, "captures": "hole", "zero_phonon_line_eV": 2.0, "relaxation_energy_eV": 0.77, "mean_phonon_energy_meV": 80, "huang_rhys_factor": 9.6, "classical_barrier_to_nonradiative_capture_eV": 0.5, "emission_peak_if_radiative_eV": 1.24, "emission_width_at_300_K_eV": 0.61}}, "ground_state": {"method": "r²SCAN", "program": "our DFT code", "energy_above_hull_meV_per_atom": 14, "magnetic_order": "none"}, "notes_on_the_results": {"notes": ["Aligned by the mean electrostatic potential, HSE06's valence-band top lies 0.62 eV below r²SCAN's, and its conduction-band bottom 0.57 eV above r²SCAN's, whose gap is 2.19 eV with the supercell's settings. Unless it is said below, a deep level stays put while those edges move, so its depth changes by that edge's shift.", "With r²SCAN, VASP also relaxed the states that are stable or nearly so in a larger supercell, of 192 atoms whose images lie 13.0 Å apart, and corrected them likewise. That changed their energies by −0.01 eV at 0, 0.00 eV at −1, +0.07 eV at −2, +0.06 eV at −3 and +0.15 eV at −4. The results include those changes, while the structures, the relaxation that follows a capture and any other state's energy are the first cell's. Counting from the valence-band top, the first cell alone gave (0/−1) at 1.99 eV; (−1/−2) at 2.13 eV; (−2/−3) at 2.85 eV; (−3/−4) at 2.96 eV.", "At a charge of −2, with two unpaired electrons and 62% of the atoms' spin on one Pd, it has 6 O at 2.08 to 2.14 Å, where Ti had 6 O at 1.95 to 1.98 Å. At a charge of −3, with one unpaired electron and 52% of the atoms' spin on one Pd, it has 6 O at 2.10 to 2.16 Å, where Ti had 6 O at 1.95 to 1.98 Å. At a charge of −1, with one unpaired electron and 57% of the atoms' spin on one Pd, it has 6 O at 2.01 to 2.09 Å, where Ti had 6 O at 1.95 to 1.98 Å. At a charge of 0, it has 6 O at 1.99 Å, where Ti had 6 O at 1.95 to 1.98 Å. At a charge of −4, it has 6 O at 2.06 to 2.22 Å, where Ti had 6 O at 1.95 to 1.98 Å.", "At a charge of −1 the defect can capture a hole from the valence-band top, which frees 2.00 eV. The atoms then move, by 1.3 amu^½ Å in mass-weighted distance, and give 0.77 eV to phonons, so the emission peaks at 1.24 eV. Of that relaxation, 0.25 eV is the correction for the cell's size, mostly for the ions' polarisation beyond it. The motion and its forces are only those within the cell. By the forces that set off that motion, the phonons' mean energy is 80 meV, and so the Huang–Rhys factor is 9.6. That makes the band 0.58 eV wide at half its height in the cold, and 0.61 eV at 300 K. The two states' parabolas cross 0.50 eV up, which is the classical barrier to capture without light. Any error in HSE06's gap passes into these energies. Stiff modes rule the phonons' mean energy, so the Huang–Rhys factor is a lower bound. This isn't the light of a transition within Pd's own d or f shells, which wasn't calculated. In our tests in GaN, this method's emission peaks were 0.15 to 0.9 eV too low.", "Where Pd has a partly filled d or f shell, its levels are less sure, since r²SCAN misplaces such a shell. No run was made at a positive charge, since the search stops where PBEsol shows no level of the defect's own for more holes, so such a state isn't ruled out. Not every starting structure settled in the search for a distortion that traps a hole at a charge of −4, so a lower state at a charge of −3 may have been missed.", "These further numbers aren't settled. At a charge of −3 the search for a trapped hole found one that is bound by 2.31 eV, but its level reached the gap's other edge, where this method can't follow it. The distortion that traps the hole costs 0.37 eV, so that its light would peak at 0.70 eV.", "O₂ is taken as no richer than at 1000 K and 1 bar, and all else is at 0 K. With the Fermi level less than 0.77 eV below the conduction-band bottom its energy is below zero, so it would form until it had pushed the Fermi level back.", "The level (−2/−3) lies inside r²SCAN's own conduction band, and would leave the gap if it moved with that edge to HSE06's. The level (−3/−4) lies inside r²SCAN's own conduction band, and would leave the gap if it moved with that edge to HSE06's. The charges −1 and −3 are stable by 0.10 eV at most, which is within this method's error, so they may not all be stable. Each charge's spin was chosen at a k-point that splits degenerate levels, and in PBEsol unless another came close there, so a higher one may be the true one. Only the nearest neighbours are listed, so longer bonds may be left out. In such a compound of Ti, HSE06's gap may be too wide as well as too narrow, and the levels' depths err with it. The edges' error also passes into the formation energies of charged states, and of those with a shallow or localised carrier.", "The functionals r²SCAN, HSE06 and DD-RSH-CAM agree that this defect can turn negative (an acceptor level), but not on its charges: in r²SCAN it is stable at a charge of 0, −1, −2, −3 and −4; in HSE06 and DD-RSH-CAM at 0, −1, −2 and −3. A level counts here however deep it is, and needn't dope the crystal. Further charges may be stable in each. Of the levels that can be compared, (−1/−2) differs most: r²SCAN, HSE06 and DD-RSH-CAM put it 65%, 63% and 53% of the way up their gaps, and differ by 12% of the gap. These results aren't independent: each hybrid starts from r²SCAN's structures and spins and tries no other charge, and r²SCAN takes HSE06's band edges.", "Across a series of dopants on Ti's site in this crystal, r²SCAN, HSE06 and DD-RSH-CAM mostly agree on the trend of the levels that all three give as values. Among 10 dopants, 41 pairs of those levels have the same charges and lie at least 5% of the gap apart in some functional, and all three put 37 of these pairs in the same order. That leaves out any level that one of them doesn't settle, on which they may agree less. On whether a dopant can turn positive, negative, both or neither anywhere in the gap, they agree for 12 of the 13 whose stable charges all three give.", "The remaining notes are on the crystal's structure and ground state.", "The crystal lies 14 meV per atom above another structure of this formula, a measured one (COD 7206075) in space group I4_1/amd."]}, "run_times": {"this_property": ["Our DFT code, r²SCAN single point (6 atoms, 144 k-points): 5 s on 4 vCPUs (AMD EPYC).", "Our DFT code, HSE06 single point with band energies (6 atoms, 200 k-points, bands at 3 k-points): 17 s on 16 vCPUs (AMD EPYC).", "Our DFT code, r²SCAN single point with band energies (6 atoms, 490 k-points, bands at 4 k-points): 9 s on 4 vCPUs (Intel Xeon).", "Our DFT code, r²SCAN DFPT Γ-point phonons, permittivity and Born charges with their ground state (6 atoms, 216 k-points, further k-points of its own for the field's response): 23 s on 4 vCPUs (AMD EPYC).", "Our DFT code, r²SCAN DFPT Γ-point phonons with their ground state (6 atoms, 882 k-points): 14 s on 16 vCPUs (AMD EPYC).", "pydefect, finite-size charge corrections, 29 runs: 1 to 4 s each on 4 vCPUs (AMD EPYC), summing to 78 s.", "Its runs, timed or not, include those on the perfect crystal, and any on an element, but not those behind its hull of competing phases."]}}